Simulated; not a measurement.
{"formula": "IrV3O9", "space_group": "C2/c", "property": "point defect", "of": {"defect": "Mo on V's site", "site": ["V", "4e", 0, 0.4746, 0.25]}, "method": {"name": "DD-RSH-CAM supercell at one k-point, with the atoms held where r²SCAN left them after a search in PBEsol, and corrected for its size", "program": "Our DFT code for the hybrid's energies, with VASP 6.6.1 for the search and the defect's orbitals, our DFT code for the band gap and the permittivities, and pydefect 0.10.1 for the correction", "known_error": "Seventeen donors' levels were 0.19 eV from measured ones on average, but the six deeper than 0.1 eV were 0.4 off and the worst 1.7. Those checks against measurement, and any on this hybrid's levels in the notes, took its energies from VASP, and weren't repeated with our DFT code's, which are used here."}, "notes": ["Charges from +1 to −1 were calculated, in a supercell of 78 atoms whose images lie 10.1 Å apart. There, at one mean-value k-point, away from Γ, VASP relaxed twelve defect structures with PBEsol, and then, with r²SCAN, the best at each charge that the defect held. A relaxation stops, often at its first step in the second functional, once it is predicted to gain under 4 meV more in the first or 8 meV in the second, and that gain is counted. One that runs out of steps may have up to 50 meV left. The size correction (after Kumagai and Oba) uses a static permittivity of 10.7 to 13.1 by axis. Of two sites it is on the one that is lowest at a charge of +1, by 0.01 eV in PBEsol. Its other charges were started only there, and on another site its levels may differ.", "Only the nearest neighbours are listed, so longer bonds may be left out."], "caution": "Some of these results are doubtful; see the notes after them.", "values": {"host_band_gap_eV": 2.48, "stable_charges": [1, 0], "further_charges_may_be_stable": true, "transition_levels": [{"charges": "+1/0", "above_valence_band_eV": 0.87, "below_conduction_band_eV": 1.6}]}, "structure": {"cell": {"a": 14.072, "b": 6.981, "c": 10.053, "beta": 126}, "sites": [["Ir", "4c", 0.25, 0.25, 0], ["V", "4e", 0, 0.4746, 0.25], ["V", "8f", 0.1221, 0.1002, 0.1814], ["O", "4a", 0, 0, 0], ["O", "8f", 0.0732, 0.327, 0.1953], ["O", "8f", 0.1026, 0.3922, 0.9095], ["O", "8f", 0.1619, 0.0392, 0.8418], ["O", "8f", 0.2314, 0.1254, 0.1613]], "relaxed_in": "r²SCAN", "starting_structure": "a calculated one from the Alexandria database"}, "ground_state": {"method": "r²SCAN", "program": "our DFT code", "energy_above_hull_meV_per_atom": 4, "magnetic_order": "none"}, "notes_on_the_results": {"notes": ["VASP then ran DD-RSH-CAM on four of the defect's structures and on the perfect cell, with the atoms held. Those are the states that were stable in r²SCAN or might become so, with any other spin that lay lowest in PBEsol but that neither of the two could hold, and the hybrid hasn't tested any other charge. The valence-band top is the perfect cell's highest level, moved by r²SCAN's step from its k-point to the true top, and the gap of 2.5 eV is DD-RSH-CAM's by our DFT code. These values leave out spin–orbit coupling, which narrows the ground state's gap by 0.07 eV. DD-RSH-CAM's share of exact exchange falls from 100% at short range to 13% at long range, which is the inverse of the crystal's electronic permittivity, and is half way between at 0.4 Å. Where a band edge is made of d levels whose shell isn't full, DD-RSH-CAM's gap can be far too wide: by 1 to 3 eV in the monoxides from MnO to NiO (Liu et al., 2020, J. Phys.: Condens. Matter 32, 015502). In our tests it is 0.7 eV too wide in TiO₂, whose shell is empty, and in LiCoO₂, whose cobalt has no moment, it is 6.5 eV where HSE06 gives 4.2. Our DFT code then ran each of VASP's DD-RSH-CAM supercells again, with its own PAW files, starting from VASP's spins, and sought no other spin. The hybrid's energies and forces, the potentials for its size corrections and the perfect cell's levels are all our DFT code's. VASP's runs give only the shapes and heights of the defect's orbitals, which decide whether a state counts, and the atoms' shares of the spin.", "As the Fermi level rises through the gap, the defect's charge goes from +1 to 0. (+1/0) lies 0.87 eV above the valence-band top and 1.60 eV below the conduction-band bottom. No negative state was found to be stable in the gap (but no starting structure put a second electron into the first one's distortion).", "At a charge of +1, it has 4 O at 1.74 to 1.79 Å, where V had 4 O at 1.67 to 1.76 Å. At a charge of 0, with one unpaired electron and 67% of the atoms' spin on one V, it has 4 O at 1.76 to 1.80 Å, where V had 4 O at 1.67 to 1.76 Å.", "At a charge of 0, DD-RSH-CAM leaves a force of 3.4 eV/Å, net of any in the perfect cell, on an atom, so that state might gain up to some tenths of an eV by relaxing. With self-interaction taken out, the study in r²SCAN traps an electron 0.44 eV from the conduction-band bottom, at a charge of 0. Methods can differ by half an eV or more on such a carrier, even on one structure.", "Where Mo has a partly filled d or f shell, its levels are less sure, since its structures and spins come from semilocal functionals, and a hybrid too can misplace such a shell. At a charge of −1 the extra electrons spread widely from each of the search's usual starting structures that settled in PBEsol, whose conduction band lies too low. So four distorted starting structures were relaxed again at a k-point where that band lies 0.07 eV higher. None gave a settled structure with those electrons localised in the gap. A DX centre isn't ruled out.", "The remaining notes are on the crystal's structure and ground state.", "In our tests on compounds of Rh, Ir, Pd, Pt or Au with oxygen or a halogen, so narrow a gap in r²SCAN was typically 45 to 65% narrower than HSE06's, which may itself be too wide."]}, "run_times": {"this_property": ["Our DFT code, r²SCAN DFPT permittivity and Born charges with their ground state (26 atoms, 60 k-points, further k-points of its own for the field's response): 6 s on one H100 GPU.", "Our DFT code, RPA@r²SCAN dielectric matrix at one q-point with its ground state (26 atoms, 3 k-points, 1,667 empty bands, 150 eV screening cutoff): 1.7 min on 16 vCPUs (Intel Xeon).", "Our DFT code, DD-RSH-CAM single point (26 atoms, 45 k-points): 5.9 min on 16 vCPUs (Intel Xeon).", "Our DFT code, DD-RSH-CAM's screened stand-in single point with band energies (26 atoms, 45 k-points, bands at 3 k-points): 8.1 min on 16 vCPUs (Intel Xeon).", "Our DFT code, r²SCAN single point (26 atoms, 30 k-points): 15 s on 4 vCPUs (Intel Xeon).", "Our DFT code, HSE06 single point with band energies (26 atoms, 45 k-points, bands at 3 k-points): 7.9 min on 16 vCPUs (Intel Xeon).", "Our DFT code, r²SCAN single point with band energies (26 atoms, 60 k-points, bands at 4 k-points): 13 s on 16 vCPUs (Intel Xeon).", "Our DFT code, r²SCAN DFPT Γ-point phonons, permittivity and Born charges with their ground state (26 atoms, 60 k-points, further k-points of its own for the field's response): 5.2 min on 16 vCPUs (Intel Xeon).", "pydefect, finite-size charge corrections, 18 runs: 1 to 4 s each on 4 vCPUs (AMD EPYC), summing to 42 s.", "Our DFT code, DD-RSH-CAM single point of a supercell, 5 runs (78 atoms, 1 k-point): from 3.6 min to 27 min (spin-polarised) on 4 vCPUs (Intel Xeon), summing to 59 min.", "Its runs, timed or not, include those on the perfect crystal, and the semilocal search for the defect's structures."]}}